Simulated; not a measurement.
{"formula": "LaCo6Sn4", "space_group": "P-6m2", "property": "magnetic moments under pressure", "method": {"name": "r²SCAN, from cells of slightly less and more volume with the shape and atoms relaxed, at 0 K", "program": "dft", "known_error": "In our tests of r²SCAN on three strongly magnetic metals, the net moment's fall with pressure was within 12% of the measured one in two of them, but three times too small in YFe₂, and in 29 crystals whose d ln m/d ln V was 1 or more, another meta-GGA found no magnetic order in half, and typically differed by a factor of two in the rest."}, "notes": ["The values leave out spin–orbit coupling.", "The remaining notes are on the crystal's structure and ground state.", "r²SCAN puts the magnetic metals Cr, Fe and Co too low in energy beside many of their compounds, so one that has been made can seem unstable, most of all where that element is among its competing phases. r²SCAN puts grey tin, the reference for Sn, about 0.1 eV per atom too far below white tin, the metal (against the real difference in Mehl et al., arXiv:2010.07168). So a metal's formation energy can be about 0.1 eV too high for each Sn atom, as our fit to measured intermetallics also finds, with a wide scatter. That changes its energy above the hull only where elemental Sn is a competing phase.", "r²SCAN can give a metal moments that are too large, or that the real one lacks, and can choose the wrong order."], "caution": "Some of these results are doubtful; see the notes after them.", "values": {"log_moment_slope_with_log_volume": 0.74, "hydrostatic_bulk_modulus_GPa": 99.5}, "structure": {"cell": {"a": 7.189, "c": 4.337}, "sites": [["La", "1a", 0, 0, 0], ["Co", "3j", 0.5547, 0.4453, 0], ["Co", "3k", 0.2188, 0.7812, 0.5], ["Sn", "1c", "1/3", "2/3", 0], ["Sn", "3k", 0.8122, 0.1878, 0.5]], "relaxed_in": "r²SCAN", "starting_structure": "a guess, made by putting other elements into a known structure and scaling its cell"}, "ground_state": {"method": "r²SCAN", "program": "dft", "energy_above_hull_meV_per_atom": 227, "magnetic_order": "ferromagnetic"}, "notes_on_the_results": {"notes": ["With 2% less and more volume (steps of 0.02 in ln V), and the shape and atoms relaxed, in the same magnetic order, the pressure changes by +2.06 and −1.92 GPa, which is a bulk modulus of 99.5 GPa. Each 1% of volume changes a by 0.33% and c by 0.35%.", "The integral of the spin density's size, which is 1.02 μB per atom, changes by −1.57% when squeezed and by +1.40% when stretched, so d ln m/d ln V is 0.74. The net moment changes by −0.112 and +0.081 μB per formula unit.", "Its elastic constants give a hydrostatic bulk modulus of 83.6 GPa instead, so the modulus and any slopes are rough."]}, "run_times": {"this_property": ["r²SCAN relaxation in a fixed cell, 5 runs (11 atoms, 588 k-points, spin-polarised): from 41 s (2 steps) to 95 s (4 steps) on 16 vCPUs (Intel Xeon), summing to 5.3 min."]}}